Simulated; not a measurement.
{"formula": "Tl3CeSb2Se6", "space_group": "C2/m", "property": "magnetic ordering temperature, exchange couplings and magnons", "method": {"name": "r²SCAN+rVV10 fit to collinear orders' energies, with a classical Monte Carlo", "program": "The DFT code and UppASD 6.0.2", "known_error": "Our tests had too few crystals with such spins to give its error."}, "notes": ["These values belong to the calculated collinear order, which may well not be the real one, and another order would have others.", "The Curie–Weiss temperature is much rougher than an ordering temperature, and can have the wrong sign where couplings compete.", "With the same couplings, quantum spins S would have mean-field and Curie–Weiss temperatures (S + 1)/S times as large as these classical ones.", "The remaining notes are on the crystal's structure and ground state.", "r²SCAN leaves the 4f electron of trivalent Ce at the Fermi level, which can make an insulator a metal. A partly filled 4f shell has several states in r²SCAN, and a calculation can end in one that is up to 0.1 eV per atom above the lowest.", "The ground state's two gaps alone don't show whether spin–orbit coupling has inverted the bands.", "Beside the open 4f shell of trivalent Ce, Eu or Yb, the gap in r²SCAN+rVV10 usually opens at the 4f levels, and was 4 to 8 times too narrow in our tests on five oxides.", "With spin–orbit coupling a gap in r²SCAN+rVV10 is usually too narrow, unless the bands are inverted, so it needn't be nearer the real one than the gap without.", "r²SCAN+rVV10 can choose the wrong magnetic order, or give one to a crystal that really has none."], "caution": "Some of these results are doubtful; see the notes after them.", "structure": {"cell": {"a": 7.329, "b": 12.662, "c": 7.928, "beta": 107.86}, "sites": [["Tl", "2a", 0, 0, 0], ["Tl", "4g", 0, 0.3366, 0], ["Ce", "2d", 0, 0.5, 0.5], ["Sb", "4h", 0, 0.1663, 0.5], ["Se", "4i", 0.2266, 0, 0.7087], ["Se", "8j", 0.2428, 0.3292, 0.714]], "relaxed_in": "r²SCAN+rVV10", "starting_structure": "a calculated one from the Alexandria database"}, "values": {"curie_temperature_K": null}, "ground_state": {"method": "r²SCAN+rVV10", "program": "dft", "energy_above_hull_meV_per_atom": 8, "magnetic_order": "ferromagnetic", "kind_of_order_is_decided_in_this_method": false}, "notes_on_the_results": {"notes": ["Those differ slightly, which adds to the error of any difference between the runs, and can by itself fail a check.", "Because of the f moments of Ce, none of the figures below is given as a value.", "The couplings are from the energies of collinear orders, with the relaxed crystal held. 10 runs were made, in cells of up to 24 atoms, of which 2 are left out, for moments that changed their sizes or directions. The k-meshes have 30 to 32 points.", "They are fitted to E = −Σ J e·e over pairs of unit vectors, so a positive J favours parallel spins. There are 4 couplings, out to 9.0 Å, which take in those of longer bonds. They have as many terms as there are energies, so nothing tests the fit. The spins are Ce 1.0 μB, by the orders' net moments. Spin–orbit coupling is left out, and the functional describes the f moments of Ce badly, so what follows may be far from the truth. One of the orders lies 56 meV per spin below the calculated order.", "The chief couplings in meV, each with the first atom's number of such neighbours: Ce–Ce +14.1 (4 at 7.32 Å), 0.00 (2 at 7.32 Å), −14.1 (2 at 7.93 Å), −14.1 (2 at 9.00 Å).", "All of one atom's couplings add up to: Ce −0.01 meV.", "Cooled in UppASD, the model ends in another collinear order, 56 meV per spin below this order. In that state the Ce–Ce pairs at 7.93 Å that are parallel in this order have a mean cosine of −1.00, and the Ce–Ce pairs at 9.00 Å that are parallel in this order have a mean cosine of −1.00.", "In a classical Monte Carlo (UppASD) the cooled state orders at 338 K, against 436 K in mean field. That state isn't the collinear order that was calculated. The Curie–Weiss temperature is −0.05 K for these classical spins.", "The remaining notes are on the crystal's structure and ground state.", "The magnetic order is undecided, since the lowest states are too close to rank with confidence. The spins lie 7.3 Å or more apart and hardly couple, so they would be paramagnetic at all but the lowest temperatures."]}, "run_times": {"this_property": ["r²SCAN+rVV10 single point, 6 runs (24 atoms, spin-polarised): from 78 s (30 k-points) to 24 min (32 k-points) on 16 vCPUs, summing to 50 min.", "r²SCAN+rVV10 single point, 4 runs (24 atoms, 32 k-points, spin-polarised): 44 to 71 s each on 16 vCPUs (Intel Xeon), summing to 3.5 min.", "r²SCAN+rVV10 single point, with its SCF unconverged (24 atoms, 32 k-points, spin-polarised): 8.0 min on 16 vCPUs (Intel Xeon).", "UppASD, classical Heisenberg Monte Carlo temperature scan with the model's ground state (1 spin and 5 couplings per cell, supercells of some thousands of spins): 29 s on 16 vCPUs (AMD EPYC).", "Together these used 17 vCPU-hours."]}}